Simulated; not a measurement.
{"formula": "CaC2S2O6F6", "space_group": "R-3", "property": "infrared spectrum", "method": {"name": "r²SCAN+rVV10, from the harmonic vibrations at Γ and the Born charges, with the response to a field in r²SCAN", "program": "dft", "known_error": "In our tests of r²SCAN on 200 measured infrared and Raman lines of 41 crystals, half of the frequencies were within 1.6% and nine in ten within 7%, soft ones worst, but no intensity was compared with a measurement."}, "notes": ["By symmetry, the optical modes are 8Ag + 8Eg, seen in Raman spectra alone; and 8Au + 8Eu, seen in infrared spectra alone.", "Only a few kinds of bond are examined in naming a mode's motion, so it may also stretch others.", "The lines are at their harmonic, transverse frequencies. Stability away from Γ wasn't calculated. Intensities are areas, averaged over directions and for a mole of the formula as it's written. A relative one has the largest as 100, and is null where symmetry forbids the line. Brackets give the direction of the field that is absorbed. Only the main shares of the kinetic energy are given.", "The remaining notes are on the crystal's structure and ground state.", "The gap in r²SCAN+rVV10 is typically 20 to 30% too narrow, by our tests."], "values": {"infrared_active_lines": 16, "strongest_line_cm-1": 1232, "its_intensity_km_per_mol": 3479, "total_intensity_km_per_mol": 6695, "highest_polar_longitudinal_frequency_cm-1": 1311, "lines": [{"frequency_cm-1": 35, "symmetry": "Eu (⊥ c)", "relative_intensity": 0, "raman_active": false, "kinetic_energy": "F 53%, O 32%", "motion": "turns CF₃SO₃ groups"}, {"frequency_cm-1": 51, "symmetry": "Eg", "relative_intensity": null, "raman_active": true, "kinetic_energy": "F 74%", "motion": "turns CF₃SO₃ groups"}, {"frequency_cm-1": 52, "symmetry": "Au (∥ c)", "relative_intensity": 0, "raman_active": false, "kinetic_energy": "F 97%", "motion": "turns CF₃SO₃ groups"}, {"frequency_cm-1": 63, "symmetry": "Ag", "relative_intensity": null, "raman_active": true, "kinetic_energy": "F 93%", "motion": "turns CF₃SO₃ groups"}, {"frequency_cm-1": 98, "symmetry": "Eg", "relative_intensity": null, "raman_active": true, "kinetic_energy": "O 56%, S 24%, F 18%", "motion": "shifts CF₃SO₃ groups"}, {"frequency_cm-1": 101, "symmetry": "Ag", "relative_intensity": null, "raman_active": true, "kinetic_energy": "F 41%, O 37%, S 16%", "motion": "shifts CF₃SO₃ groups"}, {"frequency_cm-1": 113, "symmetry": "Au (∥ c)", "relative_intensity": 0, "raman_active": false, "kinetic_energy": "O 81%", "motion": "bends CF₃SO₃ groups"}, {"frequency_cm-1": 175, "symmetry": "Eu (⊥ c)", "relative_intensity": 5, "raman_active": false, "kinetic_energy": "O 43%, Ca 35%, F 21%", "motion": "bends CF₃SO₃ groups"}, {"frequency_cm-1": 193, "symmetry": "Ag", "relative_intensity": null, "raman_active": true, "kinetic_energy": "O 79%, F 17%"}, {"frequency_cm-1": 226, "symmetry": "Eg", "relative_intensity": null, "raman_active": true, "kinetic_energy": "F 50%, O 44%", "motion": "bends CF₃SO₃ groups"}, {"frequency_cm-1": 254, "symmetry": "Eu (⊥ c)", "relative_intensity": 5, "raman_active": false, "kinetic_energy": "F 42%, Ca 41%"}, {"frequency_cm-1": 262, "symmetry": "Au (∥ c)", "relative_intensity": 0, "raman_active": false, "kinetic_energy": "F 39%, Ca 38%, O 18%"}, {"frequency_cm-1": 335, "symmetry": "Ag", "relative_intensity": null, "raman_active": true, "kinetic_energy": "O 50%, F 36%", "motion": "bends CF₃SO₃ groups"}, {"frequency_cm-1": 360, "symmetry": "Eg", "relative_intensity": null, "raman_active": true, "kinetic_energy": "O 51%, F 42%", "motion": "bends CF₃SO₃ groups"}, {"frequency_cm-1": 361, "symmetry": "Eu (⊥ c)", "relative_intensity": 3, "raman_active": false, "kinetic_energy": "O 52%, F 35%", "motion": "bends CF₃SO₃ groups"}, {"frequency_cm-1": 364, "symmetry": "Au (∥ c)", "relative_intensity": 4, "raman_active": false, "kinetic_energy": "O 44%, Ca 35%"}, {"frequency_cm-1": 517, "symmetry": "Eu (⊥ c)", "relative_intensity": 4, "raman_active": false, "kinetic_energy": "F 50%, O 38%", "motion": "bends CF₃SO₃ groups"}, {"frequency_cm-1": 517, "symmetry": "Eg", "relative_intensity": null, "raman_active": true, "kinetic_energy": "F 50%, O 40%", "motion": "bends CF₃SO₃ groups"}, {"frequency_cm-1": 580, "symmetry": "Eg", "relative_intensity": null, "raman_active": true, "kinetic_energy": "F 41%, O 39%", "motion": "bends CF₃SO₃ groups"}, {"frequency_cm-1": 581, "symmetry": "Eu (⊥ c)", "relative_intensity": 2, "raman_active": false, "kinetic_energy": "F 41%, O 38%, S 15%", "motion": "bends CF₃SO₃ groups"}, {"frequency_cm-1": 617, "symmetry": "Au (∥ c)", "relative_intensity": 14, "raman_active": false, "kinetic_energy": "S 47%, O 32%", "motion": "bends CF₃SO₃ groups"}, {"frequency_cm-1": 650, "symmetry": "Ag", "relative_intensity": null, "raman_active": true, "kinetic_energy": "S 42%, O 39%", "motion": "bends CF₃SO₃ groups"}, {"frequency_cm-1": 767, "symmetry": "Ag", "relative_intensity": null, "raman_active": true, "kinetic_energy": "F 73%", "motion": "stretches C–S"}, {"frequency_cm-1": 768, "symmetry": "Au (∥ c)", "relative_intensity": 0, "raman_active": false, "kinetic_energy": "F 75%", "motion": "stretches C–S"}, {"frequency_cm-1": 1023, "symmetry": "Au (∥ c)", "relative_intensity": 28, "raman_active": false, "kinetic_energy": "O 65%, C 20%", "motion": "stretches S–O symmetrically"}, {"frequency_cm-1": 1070, "symmetry": "Ag", "relative_intensity": null, "raman_active": true, "kinetic_energy": "O 67%, C 16%", "motion": "stretches S–O symmetrically"}, {"frequency_cm-1": 1166, "symmetry": "Eu (⊥ c)", "relative_intensity": 24, "raman_active": false, "kinetic_energy": "C 73%, F 24%", "motion": "stretches C–F antisymmetrically"}, {"frequency_cm-1": 1171, "symmetry": "Eg", "relative_intensity": null, "raman_active": true, "kinetic_energy": "C 74%, F 23%", "motion": "stretches C–F antisymmetrically"}, {"frequency_cm-1": 1213, "symmetry": "Au (∥ c)", "relative_intensity": 2, "raman_active": false, "kinetic_energy": "C 52%, O 23%"}, {"frequency_cm-1": 1216, "symmetry": "Ag", "relative_intensity": null, "raman_active": true, "kinetic_energy": "C 58%, O 17%, F 16%", "motion": "stretches C–F symmetrically"}, {"frequency_cm-1": 1232, "symmetry": "Eu (⊥ c)", "relative_intensity": 100, "raman_active": false, "kinetic_energy": "O 55%, S 42%", "motion": "stretches S–O antisymmetrically"}, {"frequency_cm-1": 1239, "symmetry": "Eg", "relative_intensity": null, "raman_active": true, "kinetic_energy": "O 55%, S 42%", "motion": "stretches S–O antisymmetrically"}]}, "structure": {"cell": {"a": 5.236, "c": 31.18}, "sites": [["Ca", "3a", 0, 0, 0], ["C", "6c", 0, 0, 0.2182], ["S", "6c", 0, 0, 0.2773], ["O", "18f", 0.0536, 0.4098, 0.3778], ["F", "18f", 0.0325, 0.254, 0.204]], "relaxed_in": "r²SCAN+rVV10", "starting_structure": "a calculated one from the Materials Cloud three-dimensional crystals database, as copied in the data set Massive Atomic Diversity"}, "ground_state": {"method": "r²SCAN+rVV10", "program": "dft", "energy_above_hull_meV_per_atom": 152, "magnetic_order": "none"}, "notes_on_the_results": {"notes": ["The Born charges, as means over directions and each element's atoms, are 2.47 for Ca, 1.90 for C, 2.81 for S, −1.31 for O and −0.67 for F. A line's dipole needn't follow from the mean Born charges, since their principal values run from 2.04 to 3.19 for S, from −2.29 to −0.77 for O and from −1.26 to −0.29 for F."]}, "run_times": {"this_property": ["r²SCAN+rVV10 finite-difference Γ-point phonons with their ground state (17 atoms, 49 k-points): 62 s on 16 vCPUs (AMD EPYC).", "r²SCAN DFPT permittivity and Born charges with their ground state (17 atoms, 49 k-points, further k-points of its own for the field's response): 8 s on 16 vCPUs (AMD EPYC).", "Together these used 19 vCPU-minutes."]}}